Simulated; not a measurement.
{"formula": "Tl3CuCd2F9", "space_group": "C2/m", "property": "Bader charges", "method": {"name": "r²SCAN+U (U = 3 eV on Cu), with Bader's analysis of the density", "program": "our DFT code", "known_error": "In our tests on over 100 crystals, our DFT code's and VASP's mean charges of an element differed by 0.01 e in the median, and by about 0.3 e at most, in perchlorates, where our DFT code's match a calculation with all the electrons."}, "notes": ["A Bader charge is not an oxidation state: in a salt it's usually smaller, and in an alloy it also counts how the atoms share the space.", "Our own script averages the atoms' charges, and gives any maximum of the density on a bond between two like atoms of a non-metal or metalloid to those atoms.", "The values leave out spin–orbit coupling.", "The remaining notes are on the crystal's structure and ground state.", "In our tests on five chlorides and bromides, the gap in r²SCAN with a U was up to 1.5 eV too narrow. We have tested no fluoride, whose gap may be several eV too narrow.", "r²SCAN+U can choose the wrong magnetic order, or give one to a crystal that really has none.", "Where Cu is beyond divalent, the gap and the moments can be false: r²SCAN with a U gave both to LaCuO₃, whose films are paramagnetic metals (Wang et al., arXiv:2504.07369, 2025).", "With a U, an order of the d orbitals can distort a crystal far more than it really does."], "structure": {"cell": {"a": 10.431, "b": 6.126, "c": 7.465, "beta": 91.49}, "sites": [["Tl", "2a", 0, 0, 0], ["Tl", "4i", 0.3354, 0, 0.3327], ["Cu", "2c", 0, 0, 0.5], ["Cd", "4i", 0.3296, 0, 0.8202], ["F", "2b", 0, 0.5, 0], ["F", "4e", 0.25, 0.25, 0], ["F", "4i", 0.1397, 0, 0.668], ["F", "8j", 0.0935, 0.241, 0.3522]], "relaxed_in": "r²SCAN+U (U = 3 eV on Cu)", "starting_structure": "a calculated one from the Alexandria database"}, "values": {"mean_charges_e": {"Tl": 0.89, "Cu": 1.46, "Cd": 1.49, "F": -0.79}, "mean_basin_volumes_Å3": {"Tl": 26.7, "Cu": 8.6, "Cd": 13.5, "F": 13.6}}, "ground_state": {"method": "r²SCAN+U", "program": "our DFT code", "energy_above_hull_meV_per_atom": 9, "magnetic_order": "antiferromagnetic"}, "notes_on_the_results": {"notes": ["The remaining notes are on the crystal's structure and ground state.", "The crystal's relaxation began in space group P-3m1 with 15 atoms in the primitive cell, and didn't keep that symmetry."]}, "run_times": {"this_property": ["Our DFT code, r²SCAN+U single point with Bader charges (30 atoms, 72 k-points, spin-polarised): 2.2 min on 16 vCPUs (Intel Xeon)."]}}